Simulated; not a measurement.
{"formula": "Tl3Ca2NpSe6", "space_group": "C2/m", "property": "electric field gradients and quadrupole couplings", "method": {"name": "r²SCAN+rVV10", "program": "dft", "known_error": "In our tests on 74 crystals, none a known magnet or with a U, 83 quadrupole couplings lay typically 10% from the measured ones, but small ones can be far off, and in four salts with nearly degenerate d orbitals Fe's Mössbauer splittings were mostly 1.6 to 3 times too large."}, "notes": ["The gradients are for atoms at rest. Vzz is the tensor's principal value of largest size. A coupling is the size of eQVzz/h, for the isotope's tabulated quadrupole moment Q (Stone, IAEA, INDC(NDS)-0833, 2021). A site's number counts its element's sites in the structure's order.", "Spin–orbit coupling is left out, which can move the gradients at and beside Tl and Np. In our tests it moved some heavy elements' by next to nothing, and Bi's in Bi₂Se₃ by over half.", "We haven't compared a gradient at Tl1 and Tl2 with measurement, so the known error doesn't cover it.", "The gradients are those of the magnetic state, whose order, uneven filling of the orbitals or slight distortion can give a site a gradient or an asymmetry that the structure's symmetry forbids. Where it makes a site's atoms differ, the largest is given. An NQR line leaves out the hyperfine field of that order, which would split it.", "The remaining notes are on the crystal's structure and ground state.", "A partly filled 5f shell has several states in r²SCAN, and a calculation can end in one that is up to 0.1 eV per atom above the lowest, with another gap and another ranking of the magnetic orders.", "The ground state's moments on neptunium are the spins alone, without the orbital moments that spin–orbit coupling brings. The real moments on neptunium, and their order, may be quite different, or they may vanish.", "r²SCAN puts the filled 5f levels of neptunium too high and the empty ones too low, so the real gap may be much wider than r²SCAN's.", "The ground state's band edges weren't searched for again with spin–orbit coupling, so its gap with that may be too wide. The ground state's two gaps alone don't show whether spin–orbit coupling has inverted the bands.", "r²SCAN+rVV10 can choose the wrong magnetic order, or give one to a crystal that really has none."], "caution": "Some of these results are doubtful; see the notes after them.", "structure": {"cell": {"a": 7.257, "b": 12.489, "c": 7.97, "beta": 107.5}, "sites": [["Tl", "2a", 0, 0, 0], ["Tl", "4g", 0, 0.3285, 0], ["Ca", "4h", 0, 0.165, 0.5], ["Np", "2d", 0, 0.5, 0.5], ["Se", "4i", 0.2596, 0, 0.7173], ["Se", "8j", 0.225, 0.344, 0.7073]], "relaxed_in": "r²SCAN+rVV10", "starting_structure": "a calculated one from the Alexandria database"}, "values": {"sites": {"Tl1": {"Vzz_1e21_V_per_m2": 7.37, "asymmetry": 0.98}, "Tl2": {"Vzz_1e21_V_per_m2": -5.6, "asymmetry": 0.18}, "Ca": {"Vzz_1e21_V_per_m2": 0.59, "asymmetry": 0.46, "Vzz_axis": "at 59° to its shortest bond (to Se)", "isotope": "43Ca", "quadrupole_coupling_size_MHz": 0.586, "highest_NQR_line_MHz": 0.123}, "Np": {"Vzz_1e21_V_per_m2": null}, "Se1": {"Vzz_1e21_V_per_m2": 2.66, "asymmetry": 0.6}, "Se2": {"Vzz_1e21_V_per_m2": 3.05, "asymmetry": 0.29}}}, "ground_state": {"method": "r²SCAN+rVV10", "program": "dft", "energy_above_hull_meV_per_atom": 47, "magnetic_order": "antiferromagnetic"}, "notes_on_the_results": {"notes": ["In 10²¹ V/m², Vzz comes out as +5.44 (asymmetry 0.68) at Np. That isn't given as a value, since the f shell may be partly filled, and this calculation can't be relied on for which of its orbitals are filled.", "Where the asymmetry is near 1, Vzz's sign and axis say little."]}, "run_times": {"this_property": ["r²SCAN+rVV10 single point with electric field gradients (24 atoms, 147 k-points, spin-polarised): 2.5 min on 16 vCPUs (AMD EPYC)."]}}